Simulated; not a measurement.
{"formula": "Ca3Fe2Si3O12", "space_group": "Ia-3d", "property": "relaxed structure and ground state", "method": {"name": "r²SCAN+U (U = 2.5 eV on Fe)", "program": "dft", "in_general": "The crystal is relaxed with density functional theory in a plane-wave PAW code, using r²SCAN+U, with spin. That is r²SCAN, a meta-GGA functional, with Dudarev's U of 1.4 eV on Ti, 1 eV on V, 1 eV on Cr, 1.7 eV on Mn, 2.5 eV on Fe, 2.3 eV on Co, 2.4 eV on Ni, 2.7 eV on Mo and 3 eV on W. DFT starts from a learned potential's guess (PET-MAD or PET-OMat) where that lies near the starting structure, and from the starting structure too where the guess goes far. A few collinear magnetic orders are tried wherever a moment survives, and the relaxation keeps the starting symmetry unless such an order, or an order of the orbitals, lowers it. All this is at 0 K, for perfectly ordered crystals, without zero-point energy, spin–orbit coupling or long-range dispersion forces. Each U acts on the metal's d orbitals, made orthogonal to its neighbours' orbitals. Shinagawa et al. fitted the values to oxides' enthalpies and cathodes' voltages (2026, arXiv:2611.35542), and we refitted V's and Fe's to measured enthalpies, since theirs act on other orbitals and are too strong on these. With a U the d electrons can settle in several states. So where a magnetic ion's electrons have a choice of orbitals, or a magnet has little or no gap, the DFT code searches for the lowest state within the cell. Where its orbitals have less symmetry than the crystal, the atoms are free to follow. Bonding puts some charge into orbitals that are formally empty, most often under 0.4 of an electron for each orbital and spin, but up to about 0.75 in those that point at the anions around trivalent or tetravalent Mn or Ni. So a d shell's printed occupations add up to more than its ion's count, by about 0.3 for a divalent ion in an oxide, 1 for a trivalent one, 2 for a tetravalent one, and 2 to 4.5 where it is formally empty.", "caveats": ["The reference energies of O₂, F₂, Cl₂ and each metal with a U, and most values of U, were fitted to measured formation enthalpies, which may have included this crystal's.", "Iron's U was chosen here to suit measured enthalpies, one measured voltage and the measured band gap of Fe₂O₃."]}, "values": {"volume_Å3_per_atom": 10.99, "density_g_per_cm3": 3.84, "formation_energy_eV_per_atom": -2.969, "band_gap_eV": 2.85, "least_direct_gap_eV": 2.88, "magnetic_order": "antiferromagnetic", "net_spin_moment_μB_per_formula_unit": 0.0, "largest_atomic_spin_moment_μB": 4.07}, "structure": {"cell": {"a": 12.071}, "sites": [["Ca", "24c", 0.125, 0, 0.25], ["Fe", "16a", 0, 0, 0], ["Si", "24d", 0.375, 0, 0.25], ["O", "96h", 0.0395, 0.049, 0.6558]], "relaxed_in": "r²SCAN+U (U = 2.5 eV on Fe)", "starting_structure": "a measured one from the Crystallography Open Database", "before_relaxation": {"space_group": "Ia-3d", "cell": {"a": 12.064}, "sites": [["Ca", "24c", 0.125, 0, 0.25], ["Fe", "16a", 0, 0, 0], ["Si", "24d", 0.375, 0, 0.25], ["O", "96h", 0.0393, 0.0486, 0.6554]]}}, "measured": ["Measured at an unlisted temperature: a = 12.064 Å (Pilati et al., Acta Crystallographica B, 1996; COD 2101484). The relaxed volume is 0.2% larger. In the measured cell, the relaxed fractional coordinates put every atom within 0.01 Å of its measured place."], "notes_on_the_results": {"notes": ["Relaxed Ca₃Fe₂Si₃O₁₂: space group Ia-3d, 80 atoms in the primitive cell, 10.99 Å³ per atom, 3.84 g/cm³", "Neighbours: Ca has 8 O (4 at 2.36 and 4 at 2.50 Å). Fe has 6 O at 2.03 Å [FeO₆ octahedron]. Si has 4 O at 1.65 Å [SiO₄ tetrahedron, angles 102 to 113°]. O has 1 Si at 1.65 Å, 1 Fe at 2.03 Å (Si–O–Fe 133°) and 2 Ca at 2.36 and 2.50 Å. The shortest Ca–Si distance is 3.02 Å, Ca–Fe 3.37 Å, Fe–Si 3.37 Å, Ca–Ca 3.70 Å and Si–Si 3.70 Å.", "Formation energy: −2.969 eV per atom, from fcc Ca (space group Fm-3m), Fe's fitted energy, Si (space group Fd-3m) and O₂'s fitted energy.", "Magnetism: antiferromagnetic, with no net moment. Spins are opposed in half of the Fe–Fe pairs at 5.23 Å and in all at 6.04 Å. The spins form (111) layers 1.7 Å apart, two up and two down. The moments within atomic spheres, whose radii are about 0.4 of each atom's shortest bond and so grow with it, are Fe ±4.07, O ±0.08 μB.", "This is the lowest state found from 16 collinear starts. On the structure relaxed from parallel spins, rougher runs with fewer k-points give the states these energies in meV per Fe, by the share of Fe–Fe pairs that are opposed: this order (half at 5.23 Å and all at 6.04 Å), −7.2; half at 5.23 Å and 2/3 at 6.04 Å, −6.2; 5/8 at 5.23 Å and half at 6.04 Å, −5.9; half at 5.23 Å and 7/12 at 6.04 Å, −5.5; all at 5.23 Å and none at 6.04 Å, −5.2; parallel, 0. With the full k-points, and relaxed only where that promised a gain, this state lies 7.2 meV per Fe below parallel spins. Relaxing this order promised next to no gain, so its structure is the one to which the parallel start relaxed. The list leaves out further states, from −5.0 up.", "Occupations of the d shells' natural orbitals, out of 1 for each spin, with U = 2.5 eV on Fe: Fe, majority 1.00 × 3, 0.99 × 2 and minority 0.24 × 2, 0.09 × 2, 0.07.", "Band gap (r²SCAN+U): 2.85 eV, indirect. The least direct gap is 2.88 eV. That is in the zone of the magnetic cell, which is twice as large as the crystal's primitive cell and folds its bands."]}, "run_times": {"this_calculation": ["The learned potential PET-OMat, first guess at the structure, which DFT may not use (80 atoms): 8 s on 4 vCPUs (Intel Xeon).", "r²SCAN+U single point, 21 runs (spin-polarised): from 11 s (80 atoms, 2×2×2 k-mesh, light settings) to 13 min (80 atoms, 4×4×4 k-mesh) on 16 vCPUs, summing to 25 min.", "r²SCAN+U relaxation (80 atoms, 3×3×3 k-mesh, spin-polarised, 4 steps): 56 s on 16 vCPUs (AMD EPYC).", "r²SCAN+U single point (80 atoms, 2×2×2 k-mesh, light settings): 22 s on 4 vCPUs (AMD EPYC).", "r²SCAN+U single point with band energies, 2 runs (160 atoms, 32 k-points, spin-polarised): 2.4 min (bands at 6 k-points) and 2.5 min (bands at 4 k-points) on 16 vCPUs (AMD EPYC).", "Together these used 8.3 vCPU-hours."]}}